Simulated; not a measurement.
{"formula": "Sr(N3)2", "space_group": "Fddd", "property": "orbital make-up of the electronic states", "method": {"name": "r²SCAN, with Löwdin's projections of the states", "program": "our DFT code", "known_error": "In our tests on 61 crystals, our DFT code and VASP agreed within 0.05 eV on a centre and 1 point on a share nine times in ten, but another choice of orbitals often changes a share by 10 to 60% of itself, and typically moves a centre by 0.1 eV, or by 0.3 for an early metal's d and 0.7 for a metal's p."}, "notes": ["Our DFT code projects the states on free atoms' orbitals, made orthogonal by Löwdin's method, and our own script averages over energy, so counts and shares are approximate.", "A shell's centre is the mean energy of the middle 80% of its filled states, over all its element's atoms, and its marks are the means around their 10% and 90% points. Its count includes its share of the bonds, so a formally empty shell has one too.", "What a shell has below the lowest energy that is counted, as in the 2s bands of N, O and F, is left out, so its count can be short.", "Energies are from the valence-band top, and states are counted down to −12 eV. A shell may have gaps between its marks, so its centre is a mean and needn't be a level. Weight in a distant band can pull a mark far out, and the centre too.", "The shares of the highest filled and the lowest empty state are means over any states that are degenerate with them. Those within 0.3 eV can differ, since a flatter band nearby can outweigh that state.", "The rest of the states lies in shells that aren't named, such as most elements' outer s, or in no orbital, as between the atoms. Most metals' empty p shells aren't projected on, so their neighbours' counts and shares take in part of that weight.", "The empty d shell of Sr is projected on for the shares, and not for the counts.", "The d shell of Sr is wide enough to take in part of the neighbours' states, so its weight in the filled states can be too high.", "The remaining notes are on the crystal's structure and ground state.", "r²SCAN makes azides too stable beside N₂. So an azide can seem stable though the real one would release energy by giving off N₂.", "The gap in r²SCAN is typically 20 to 30% too narrow, by our tests."], "structure": {"origin_choice": 2, "cell": {"a": 6.108, "b": 11.575, "c": 11.811}, "sites": [["Sr", "8a", 0.125, 0.125, 0.125], ["N", "16g", 0.125, 0.125, 0.5002], ["N", "32h", 0.0201, 0.3089, 0.9985]], "relaxed_in": "r²SCAN", "starting_structure": "a measured one from the Crystallography Open Database"}, "values": {"filled_shells": {"N 2p": {"electrons_per_atom": 3.3, "centre_eV": -4.17, "lower_mark_eV": -7.2, "upper_mark_eV": -0.3}}, "shares_within_0.3_eV_of_the_valence_band_top_percent": {"N 2p": 97, "Sr 4d": 2, "the rest": 1}, "shares_within_0.3_eV_of_the_conduction_band_bottom_percent": {"N 2p": 59, "Sr 4d": 35, "the rest": 6}, "shares_of_the_highest_filled_state_percent": {"N 2p": 97, "Sr 4d": 1, "the rest": 2}, "shares_of_the_lowest_empty_state_percent": {"N 2p": 58, "Sr 4d": 36, "the rest": 7}}, "ground_state": {"method": "r²SCAN", "program": "our DFT code", "energy_above_hull_meV_per_atom": 60, "magnetic_order": "none"}, "run_times": {"this_property": ["Our DFT code, r²SCAN single point with density of states, 2 runs (14 atoms, 5×5×5 k-mesh, 11×11×11 k-mesh for the density of states): 12 to 13 s each on 16 vCPUs (AMD EPYC).", "Of these, the runs added for the analysis of the shells (methods run: r²SCAN) used 3.2 vCPU-minutes.", "Of these, the runs added for the analysis of the band edges (methods run: r²SCAN) used 3.5 vCPU-minutes.", "A calculation may also rest on runs that weren't added for it."]}}